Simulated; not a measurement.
{"formula": "YSnF7", "space_group": "P2_1/c", "property": "point defect", "of": {"defect": "interstitial F"}, "method": {"name": "r²SCAN supercell at one k-point, searched from several starting structures in PBEsol, relaxed in VASP, given its energies by single points in our DFT code, corrected for its size, and set against HSE06's band edges", "program": "VASP 6.6.1 for the supercells' structures, with our DFT code for their energies, our DFT code for the band edges and the permittivity, and pydefect 0.10.1 for the correction", "known_error": "This sort of defect wasn't checked systematically, but donors' levels deeper than 0.1 eV were 0.4 eV from measured ones on average, and anion vacancies' 0.6 eV; formation energies were 0.5 eV off for Schottky and Frenkel pairs, nearly all in halides, and a like calculation of neutral oxygen vacancies was 0.8 eV off. All those tests but the oxygen vacancies' had VASP's energies for the supercells, and not our DFT code's. The cells weren't relaxed again in our DFT code, which would usually change the energies only slightly. A capture's relaxation and emission peak are more sensitive to that."}, "notes": ["Charges from +1 to −1 were calculated, in a supercell of 72 atoms whose images lie 10.5 Å apart. There, at one mean-value k-point, away from Γ, VASP relaxed eleven defect structures with PBEsol, and then, with r²SCAN, the best at each charge that the defect held. A relaxation stops, often at its first step in the second functional, once it is predicted to gain under 4 meV more in the first or 8 meV in the second, and that gain is counted. One that runs out of steps may have up to 50 meV left. The size correction (after Kumagai and Oba) uses a static permittivity of 5.8 to 6.6 by axis.", "The remaining notes are on the crystal's structure and ground state.", "The gap of a halide in r²SCAN is typically 25 to 35% too narrow, by our tests."], "caution": "Some of these results are doubtful; see the notes after them.", "values": {"host_band_gap_eV": 7.67, "stable_charges": [1, 0, -1], "transition_levels": [{"charges": "+1/0", "above_valence_band_eV": 1.11, "below_conduction_band_eV": 6.55}, {"charges": "0/-1", "above_valence_band_eV": 2.17, "below_conduction_band_eV": 5.49}], "formation_energy_with_fermi_level_at_valence_band_top_eV": {"+1": 0.99, "0": 2.1, "-1": 4.27}, "formation_energy_with_fermi_level_in_mid_gap_eV": 0.44, "growth_for_these_energies": {"favours_the_defect": "most", "chemical_potentials_from_elements_at_0_K_eV": {"F": -1.09}, "in_equilibrium_with": ["F₂ gas at 1000 K and 1 bar"]}, "opposite_growth": {"chemical_potentials_from_elements_at_0_K_eV": {"F": -3.21}, "in_equilibrium_with": ["solid YF₃ from the Materials Project", "solid Sn₃F₈ from the Materials Project"], "adds_to_formation_energy_eV": 2.12}, "unpaired_electrons": {"+1": 0, "0": 1, "-1": 0}, "capture_of_a_carrier": {"charge_before": 0, "captures": "electron", "zero_phonon_line_eV": 5.49, "relaxation_energy_eV": null, "mean_phonon_energy_meV": null, "huang_rhys_factor": null, "classical_barrier_to_nonradiative_capture_eV": null, "emission_peak_if_radiative_eV": null, "emission_width_at_300_K_eV": null}}, "structure": {"cell": {"a": 8.868, "b": 5.563, "c": 11.966, "beta": 117.62}, "sites": [["Y", "4e", 0.1866, 0.2416, 0.2654], ["Sn", "4e", 0.2719, 0.7433, 0.0431], ["F", "4e", 0.0226, 0.7415, 0.9462], ["F", "4e", 0.0327, 0.5864, 0.7332], ["F", "4e", 0.2558, 0.5448, 0.1741], ["F", "4e", 0.2723, 0.0252, 0.1426], ["F", "4e", 0.2782, 0.055, 0.4553], ["F", "4e", 0.2908, 0.5492, 0.4171], ["F", "4e", 0.479, 0.2268, 0.3605]], "relaxed_in": "r²SCAN", "starting_structure": "a calculated one from the Materials Project"}, "ground_state": {"method": "r²SCAN", "program": "our DFT code", "energy_above_hull_meV_per_atom": 0, "magnetic_order": "none"}, "notes_on_the_results": {"notes": ["Aligned by the mean electrostatic potential, HSE06's valence-band top lies 1.08 eV below r²SCAN's, and its conduction-band bottom 0.35 eV above r²SCAN's, whose gap is 6.24 eV with the supercell's settings. These values leave out spin–orbit coupling, which hardly changes the ground state's gap. Unless it is said below, a deep level stays put while those edges move, so its depth changes by that edge's shift.", "The formation energies and levels are from single points in our DFT code with r²SCAN, at the same k-point, on the structures that VASP relaxed: the perfect cell's and the defect's at charges of +1, 0 and −1. The elements' energies are our DFT code's too, as the chemical potentials are. The structures, the spins, the orbitals that decide which states count and the relaxation that follows a capture are VASP's. So are r²SCAN's own gap and band edges above, and the energy by which the perfect crystal traps a carrier, which therefore compares only roughly with the energies here.", "At a charge of −1, it has 1 Sn at 2.07 Å, 1 Y at 2.31 Å and 2 F at 2.34 to 2.43 Å, and one F atom has moved 0.9 Å away from it. At a charge of 0, with one unpaired electron and 78% of the atoms' spin on two F, it has 2 F at 2.09 to 2.18 Å and 1 Sn at 2.15 Å. At a charge of +1, it has 1 F at 1.54 Å.", "From its element at 0 K, whatever else that would form, it costs 1.09 eV less.", "At a charge of 0 the defect can capture an electron from the conduction-band bottom, which frees 5.49 eV. The energy that the atoms then give to phonons is too sensitive to the small forces that were left on the initial structure, so it isn't given, and nor is what follows from it. Any error in HSE06's gap passes into these energies. The electron is taken from its band's edge, though by this method it first traps itself in this crystal, by 1.49 eV, which would lower the zero-phonon line by as much.", "F₂ is taken as no richer than at 1000 K and 1 bar, and all else is at 0 K. With the Fermi level less than 3.39 eV below the conduction-band bottom its energy is below zero, so it would form until it had pushed the Fermi level back.", "By this method, the last hole at a charge of +1 is bound hardly more deeply, if at all, than one that traps itself in the perfect crystal, which gains 1.95 eV with its self-interaction avoided. So it may belong or pass to the host, and that charge may not be stable. Each charge's spin was chosen at a k-point that splits degenerate levels, and in PBEsol unless another came close there, so a higher one may be the true one. Only its likeliest places were calculated, so a lower one may have been missed. Only the nearest neighbours are listed, so longer bonds may be left out. HSE06 often makes so wide a gap too narrow, by a few tenths of an eV or, in the widest, by over 2 eV, so levels may lie further from one edge or both than is given, and one just inside the true gap may be missed. The edges' error also passes into the formation energies of charged states, and of those with a shallow or localised carrier."]}, "run_times": {"this_property": ["Our DFT code, r²SCAN single point (36 atoms, 24 k-points): 19 s on 4 vCPUs (Intel Xeon).", "Our DFT code, HSE06 single point (36 atoms, 12 k-points): 1.7 min on 16 vCPUs (Intel Xeon).", "Our DFT code, r²SCAN single point with band energies (36 atoms, 48 k-points, bands at 4 k-points): 18 s on 16 vCPUs (Intel Xeon).", "Our DFT code, r²SCAN DFPT Γ-point phonons, permittivity and Born charges with their ground state (36 atoms, 24 k-points, further k-points of its own for the field's response): 2.0 min on 16 vCPUs (AMD EPYC).", "pydefect, finite-size charge corrections, 13 runs: 2 to 3 s each on 4 vCPUs, summing to 35 s.", "Our DFT code, r²SCAN single point, 4 runs (1 k-point): from 29 s (72 atoms) to 2.2 min (73 atoms, spin-polarised) on 4 vCPUs (Intel Xeon), summing to 5.4 min.", "Its runs, timed or not, include those on the perfect crystal, and any on an element, but not those behind its hull of competing phases."]}}